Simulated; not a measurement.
{"formula": "SrAu4Ga4", "space_group": "P4_2/nmc", "property": "relaxed structure and formation energy", "method": {"name": "r²SCAN", "program": "our DFT code", "known_error": "On alloys and other crystals with few anions or none in our tests, it missed measured formation enthalpies by 0.05 eV per atom and volumes by 1.5% on average. Its competing phases and elements may have used any of our builds. Put on one zero, their energies agreed within 0.13 meV per atom in nine of ten, but about one magnetic run in fifty ended in another state."}, "notes": ["A learned potential took the relaxation's first steps, and DFT finished it. No distortion of lower symmetry was looked for, except any that an order of spins or orbitals brings, so the crystal may be unstable against one.", "The values with spin–orbit coupling rest on a further run, with no atom moved. All the others leave it out. In our tests on six compounds, our DFT code and VASP differed by 0.01 eV per atom on average in the coupling's effect on the formation energy.", "The hull is built from a list of measured and predicted phases of these elements, in the same method. Most of those were relaxed by a learned potential and then loosely by DFT, which in a few left the potential's cell as it was.", "In our tests the cohesive energies of 22 transition metals missed by 0.4 eV per atom on average, and a compound carries its elements' errors in proportion.", "The states at the Fermi level are averaged over about 0.1 eV.", "The formation energy is relative to fcc Sr (ferromagnetic in r²SCAN, unlike the real metal; the moments lower that metal by about 8 meV per Sr atom), fcc Au and α-Ga.", "Our list of phases has no other structure of this formula, so none was compared."], "structure": {"origin_choice": 2, "cell": {"a": 6.438, "c": 8.779}, "sites": [["Sr", "2a", 0.75, 0.25, 0.75], ["Au", "8g", 0.25, 0.0346, 0.5699], ["Ga", "8g", 0.25, 0.0203, 0.8656]], "relaxed_in": "r²SCAN", "before_relaxation": {"source": "a calculated one from the Alexandria database", "space_group": "P4_2/nmc", "origin_choice": 2, "cell": {"a": 6.562, "c": 8.824}, "sites": [["Sr", "2a", 0.75, 0.25, 0.75], ["Au", "8g", 0.25, 0.0353, 0.5693], ["Ga", "8g", 0.25, 0.0181, 0.8667]]}}, "values": {"formation_energy_eV_per_atom": -0.43, "energy_above_hull_meV_per_atom": 30, "cohesive_energy_eV_per_atom": 3.41, "band_gap_eV": 0.0, "states_at_fermi_level_per_eV_per_atom": 0.36, "unenhanced_sommerfeld_coefficient_mJ_per_K2_per_mol_of_atoms": 0.85, "density_g_per_cm3": 10.54, "volume_Å3_per_atom": 20.22, "magnetic_order": "none", "formation_energy_with_spin_orbit_eV_per_atom": -0.445, "band_gap_with_spin_orbit_eV": 0.0, "states_at_fermi_level_with_spin_orbit_per_eV_per_atom": 0.35, "dimensions_of_bonding": 3, "is_polar": false, "nearest_neighbours_Å": {"Au–Ga": 2.59, "Sr–Au": 3.35}, "neighbours": {"Sr": "12 Au (4 at 3.35 and 8 at 3.85 Å) and 12 Ga (8 at 3.69 and 4 at 3.80 Å)", "Au": "5 Ga (2 at 2.59, 1 at 2.60 and 2 at 2.71 Å), 1 Au at 2.77 Å and 3 Sr (1 at 3.35 and 2 at 3.85 Å) [3 more Au at 3.47 to 3.66 Å]", "Ga": "5 Au (2 at 2.59, 1 at 2.60 and 2 at 2.71 Å), 4 Ga (1 at 2.96, 2 at 3.19 and 1 at 3.48 Å) and 3 Sr (2 at 3.69 and 1 at 3.80 Å)"}, "lowest_mixture_of_other_formulas": [{"formula": "SrAu3Ga3", "space_group": "Pmmn", "share_of_atoms": 0.778, "formation_energy_eV_per_atom": -0.53, "structure_is_by_analogy": true}, {"formula": "AuGa", "space_group": "Pnma", "share_of_atoms": 0.222, "formation_energy_eV_per_atom": -0.219, "structure_is_from": "the Materials Project"}], "energy_above_that_mixture_meV_per_atom": 30}, "notes_on_the_results": {"notes": ["The relaxed crystal is itself among the listed phases, one from Alexandria.", "No lower state came from starting with parallel spins."]}, "run_times": {"relaxation_and_ground_state": ["The learned potential PET-MAD, first guess at the structure, which DFT may not use (18 atoms): 12 s on 4 vCPUs (Intel Xeon).", "Our DFT code, r²SCAN single point, 4 runs (18 atoms): from 15 s (96 k-points, light settings) to 79 s (96 k-points, spin-polarised, light settings) on 4 vCPUs, summing to 2.5 min.", "Our DFT code, r²SCAN single point (18 atoms, 256 k-points): 12 s on 16 vCPUs (AMD EPYC).", "Our DFT code, r²SCAN relaxation, 2 runs (18 atoms, 5 steps): 12 s (96 k-points) and 26 s (256 k-points) on 16 vCPUs (AMD EPYC).", "Our DFT code, r²SCAN single point with band energies (18 atoms, 150 k-points, bands at 72 k-points): 15 s on 16 vCPUs (AMD EPYC).", "Our DFT code, r²SCAN single point with density of states (18 atoms, 64 k-points, 512-point k-mesh for the density of states): 19 s on 16 vCPUs (AMD EPYC).", "Our DFT code, r²SCAN+SOC single point with density of states (18 atoms, 64 k-points, 512-point k-mesh for the density of states): 49 s on 16 vCPUs (AMD EPYC).", "Together these used 46 vCPU-minutes."]}}